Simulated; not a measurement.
{"formula": "CaLaAgTe3", "space_group": "P2_1/m", "property": "self-trapping of a carrier as a small polaron", "of": {"carrier": "electron"}, "method": {"name": "r²SCAN+rVV10 supercell at one k-point, searched from several distortions in PBEsol, with the carrier's self-interaction avoided by taking its energy from an orbital of the distorted, neutral cell and its forces from a run with a twentieth of it", "program": "VASP 6.6.1, with our DFT code for the permittivities", "known_error": "In 34 cases in oxides and halides, of which only three were free holes, it agreed with measurement on whether a carrier traps itself."}, "notes": ["Only a few of the crystal's bonds and sites were distorted, so a trap elsewhere isn't ruled out.", "The values leave out spin–orbit coupling.", "The remaining notes are on the crystal's structure and ground state.", "r²SCAN+rVV10 puts Cu's and Ag's filled d levels too high, so such a compound's gap is typically 0.6 to 1.1 eV too narrow, and can close.", "With spin–orbit coupling a gap in r²SCAN+rVV10 is usually too narrow, so it needn't be nearer the real one than the gap without."], "values": {"trapping_energy_eV": 0.0}, "structure": {"cell": {"a": 8.944, "b": 4.37, "c": 9.805, "beta": 102.97}, "sites": [["Ag", "2e", 0.0803, 0.25, 0.0794], ["Ca", "2e", 0.6685, 0.25, 0.6651], ["La", "2e", 0.1865, 0.25, 0.7419], ["Te", "2e", 0.0867, 0.25, 0.3697], ["Te", "2e", 0.5815, 0.25, 0.3374], ["Te", "2e", 0.7459, 0.25, 0.9963]], "relaxed_in": "r²SCAN+rVV10", "starting_structure": "a calculated one from the Alexandria database"}, "ground_state": {"method": "r²SCAN+rVV10", "program": "our DFT code", "energy_above_hull_meV_per_atom": 21, "magnetic_order": "none"}, "notes_on_the_results": {"notes": ["The supercell has 48 atoms, and its images lie 11.7 Å apart. In that cell, at one mean-value k-point, away from Γ, VASP relaxed two starting distortions with PBEsol, in which none bound the electron, and then the likeliest of them with r²SCAN+rVV10. In r²SCAN+rVV10, at that k-point, the undistorted cell's lowest empty orbital is 62% on La, 18% on Te, 13% on Ca and 7% on Ag, counting only what lies within spheres about the atoms, which would miss much of it if it is s-like.", "No self-trapped electron was found. From the likeliest starting structure it spread too far to count as localised in both functionals, even when the forces that it exerts on the atoms were artificially increased. So the trapping energy is given as 0. A large polaron, wider than the cell, isn't ruled out.", "A starting distortion around a single atom was calculated for La and Ca, and for no other element. Much of the conduction-band bottom lies on La, whose 4f levels r²SCAN+rVV10 puts too low, so the result is less certain than usual."]}, "run_times": {"this_property": ["Our DFT code, r²SCAN single point, 2 runs (12 atoms): 14 s (24 k-points) and 23 s (100 k-points) on 4 vCPUs (AMD EPYC).", "Our DFT code, r²SCAN single point with band energies, 2 runs (12 atoms, 72 k-points): 11 s (bands at 33 k-points) and 19 s (bands at 124 k-points) on 16 vCPUs (AMD EPYC).", "Our DFT code, r²SCAN single point with band energies (12 atoms, 72 k-points, bands at 22 k-points): 20 s on 4 vCPUs (AMD EPYC).", "Our DFT code, r²SCAN DFPT Γ-point phonons, permittivity and Born charges with their ground state (12 atoms, 72 k-points, further k-points of its own for the field's response): 1.9 min on 16 vCPUs (AMD EPYC)."]}}